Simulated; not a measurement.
{"formula": "Ca2BiRhO6", "space_group": "P2_1/c", "property": "band gap under pressure", "method": {"name": "r²SCAN, from cells of slightly less and more volume with the shape and atoms relaxed, at 0 K", "program": "dft", "known_error": "In our tests of r²SCAN on nine mostly stiff crystals without moments, the gap's dE/d ln V was on average 1.0 eV from the measured one and its dE/dP 7 meV per GPa, though a soft crystal's error per GPa can be many times that."}, "notes": ["The slopes leave out spin–orbit coupling, which can change them."], "caution": "The crystal's structure or ground state is in some doubt; see the notes after the results.", "structure": {"cell": {"a": 5.52, "b": 5.738, "c": 9.52, "beta": 124.07}, "sites": [["Ca", "4e", 0.2739, 0.0645, 0.7529], ["Bi", "2a", 0, 0, 0], ["Rh", "2d", 0.5, 0, 0.5], ["O", "4e", 0.1412, 0.044, 0.2584], ["O", "4e", 0.2636, 0.6954, 0.0622], ["O", "4e", 0.3731, 0.2032, 0.0596]], "relaxed_in": "r²SCAN", "starting_structure": "a calculated one from the Alexandria database"}, "values": {"gap_slope_with_pressure_meV_per_GPa": 33.3, "gap_slope_with_log_volume_eV": -4.91, "least_direct_gap_slope_with_log_volume_eV": -5.2, "hydrostatic_bulk_modulus_GPa": 147}, "ground_state": {"method": "r²SCAN", "program": "dft", "energy_above_hull_meV_per_atom": 37, "band_gap_eV": 0.52, "band_gap_with_spin_orbit_eV": 0.53, "magnetic_order": "none"}, "notes_on_the_results": {"notes": ["With 2% less and more volume (steps of 0.02 in ln V), and the shape and atoms relaxed, the pressure changes by +3.08 and −2.81 GPa, which is a bulk modulus of 147 GPa. Each 1% of volume changes a by 0.37%, b by 0.24% and c by 0.40%, and the angles too.", "The r²SCAN gap changes by +94 meV when squeezed and by −103 meV when stretched, so dE/d ln V is −4.91 eV and dE/dP is 33.3 meV per GPa.", "The least direct gap changes by +105 meV when squeezed and by −103 meV when stretched, so its dE/d ln V is −5.20 eV and its dE/dP is 35.2 meV per GPa.", "The remaining notes are on the crystal's structure and ground state.", "In our tests on compounds of Rh, Ir, Pd, Pt or Au with oxygen or a halogen, so narrow a gap in r²SCAN was typically 45 to 65% narrower than HSE06's, which may itself be too wide."]}, "run_times": {"this_property": ["r²SCAN relaxation in a fixed cell, 7 runs (20 atoms, 160 k-points): from 12 s (1 step) to 27 s (4 steps) on 16 vCPUs, summing to 2.3 min.", "r²SCAN single point with band energies, 3 runs (20 atoms, 96 k-points): from 11 s (bands at 59 k-points) to 13 s (bands at 58 k-points) on 16 vCPUs (AMD EPYC), summing to 37 s.", "Together these used 46 vCPU-minutes."]}}